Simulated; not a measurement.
{"formula": "PdPuOTe2", "space_group": "P4/nmm", "property": "Bader charges", "method": {"name": "r²SCAN, with Bader's analysis of the density", "program": "our DFT code", "known_error": "In our tests on over 100 crystals, our DFT code's and VASP's mean charges of an element differed by 0.01 e in the median, and by about 0.3 e at most, in perchlorates, where our DFT code's match a calculation with all the electrons."}, "notes": ["Sites are numbered by element in the order of the structure's list, and are given only where an element's atoms differ by 0.05 e or more.", "A Bader charge is not an oxidation state: in a salt it's usually smaller, and in an alloy it also counts how the atoms share the space.", "Our own script averages the atoms' charges, and gives any maximum of the density on a bond between two like atoms of a non-metal or metalloid to those atoms.", "Electrons between the atoms, as in an electride, count as an atom's unless the density has a maximum there.", "The values leave out spin–orbit coupling.", "The remaining notes are on the crystal's structure and ground state.", "A partly filled 5f shell has several states in r²SCAN, and a calculation can end in one that is up to 0.1 eV per atom above the lowest, with another gap and another ranking of the magnetic orders. In our tests, r²SCAN's volumes for metals with moments on plutonium ran from 6% too small to 10% too large.", "The ground state's moments on plutonium are the spins alone, without the orbital moments that spin–orbit coupling brings. The real moments on plutonium, and their order, may be quite different, and in many such metals they vanish.", "DFT can miss strong correlation in the 5f bands of plutonium, so the real states at the Fermi level may be quite different.", "r²SCAN can give a metal moments that are too large, or that the real one lacks, and can choose the wrong order."], "caution": "The crystal's structure or ground state is in some doubt; see the notes after the results.", "structure": {"origin_choice": 2, "cell": {"a": 3.961, "c": 14.153}, "sites": [["Pd", "2c", 0.25, 0.25, 0.3972], ["Pu", "2c", 0.25, 0.25, 0.9131], ["O", "2a", 0.75, 0.25, 0], ["Te", "2c", 0.25, 0.25, 0.2076], ["Te", "2c", 0.25, 0.25, 0.5839]], "relaxed_in": "r²SCAN", "starting_structure": "a calculated one from the Alexandria database"}, "values": {"mean_charges_e": {"Pd": -0.11, "Pu": 2.02, "O": -1.29, "Te": -0.31}, "charges_of_unlike_sites_e": {"Te1": -0.77, "Te2": 0.15}, "mean_basin_volumes_Å3": {"Pd": 18.6, "Pu": 18.6, "O": 11.6, "Te": 31.1}}, "ground_state": {"method": "r²SCAN", "program": "our DFT code", "energy_above_hull_meV_per_atom": 3, "magnetic_order": "ferromagnetic", "kind_of_order_is_decided_in_this_method": false}, "notes_on_the_results": {"notes": ["The remaining notes are on the crystal's structure and ground state.", "The magnetic order is undecided, since an order that lay near or below parallel spins in rougher runs has no final run on this structure.", "A distortion to a lower symmetry shifts atoms by up to 0.05 Å, which is averaged out in the structure that is given."]}, "run_times": {"this_property": ["Our DFT code, r²SCAN single point with Bader charges (20 atoms, 200 k-points, spin-polarised): 6.0 min on 16 vCPUs (Intel Xeon)."]}}